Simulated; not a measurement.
{"formula": "NaGd2CuS4", "space_group": "Cmcm", "property": "magnetic ground state among collinear orders", "method": {"name": "r²SCAN", "program": "dft", "known_error": "On compounds whose moments are Gd's in our tests, it told rightly whether a magnet has a net moment or is an antiferromagnet in 74 of 88, and gave a net moment to 14 of the 68 antiferromagnets. Its competing phases and elements may have used any of our builds. Put on one zero, their energies agreed within 0.13 meV per atom in nine of ten, but about one magnetic run in fifty ended in another state."}, "notes": ["The moments are spins alone, and a site's is that within a sphere whose radius is about 0.4 of its atom's shortest bond.", "The gap in r²SCAN is typically 20 to 30% too narrow, by our tests."], "caution": "Some of these results are doubtful; see the notes after them.", "structure": {"cell": {"a": 3.936, "b": 13.148, "c": 13.721}, "sites": [["Na", "4c", 0, 0.1105, 0.25], ["Gd", "8f", 0, 0.3653, 0.0649], ["Cu", "4c", 0, 0.8411, 0.25], ["S", "4a", 0, 0, 0], ["S", "4c", 0, 0.4412, 0.25], ["S", "8f", 0, 0.2686, 0.6171]], "relaxed_in": "r²SCAN", "starting_structure": "a calculated one, made by putting other elements into a structure from the Materials Project or the Crystallography Open Database and relaxing it with the learned potential PET-OMat"}, "values": {"magnetic_order": "antiferromagnetic", "kind_of_order_is_decided_in_this_method": true, "net_moment_μB_per_formula_unit": 0.0, "site_moments_μB": {"Gd": [6.96, -6.96]}, "list_of_orders": [{"order": "the ground state's order (spins opposed in none of the Gd–Gd pairs at 3.94 Å, all at 3.96 Å, all at 4.03 Å, all at 5.08 Å and all at 5.59 Å)", "energy_meV_per_magnetic_atom": -3.3}, {"order": "spins opposed in none of the Gd–Gd pairs at 3.94 Å, all at 3.96 Å, all at 4.03 Å, none at 5.08 Å and all at 5.59 Å", "energy_meV_per_magnetic_atom": -3.3}, {"order": "spins opposed in all of the Gd–Gd pairs at 3.94 Å, none at 3.96 Å, half at 4.03 Å, all at 5.08 Å and all at 5.59 Å", "energy_meV_per_magnetic_atom": -2.6}, {"order": "spins opposed in all of the Gd–Gd pairs at 3.94 Å, none at 3.96 Å, half at 4.03 Å, none at 5.08 Å and all at 5.59 Å", "energy_meV_per_magnetic_atom": -2.6}, {"order": "parallel spins", "energy_meV_per_magnetic_atom": 0}]}, "ground_state": {"method": "r²SCAN", "program": "dft", "energy_above_hull_meV_per_atom": 9}, "notes_on_the_results": {"notes": ["By their coarse meshes of k-points, the list's energies can be several meV off.", "Spins are parallel out to 3.94 Å, and opposed in all of the Gd–Gd pairs at 3.96 Å and in all at 4.03 Å. The spins form alternating (001) layers, 1.8 to 5.1 Å apart. The pairs that S bridges at over 140° are Gd–S–Gd at 5.59 Å (180°), all opposed.", "This is the lowest state found from 13 collinear starts. The list's distances and energies, per Gd, are from rougher runs with fewer k-points, on the structure relaxed from parallel spins. With the full k-points, and relaxed only where that promised a gain, this state lies 3.3 meV per Gd below parallel spins. Relaxing this order promised next to no gain, so its structure is the one to which the parallel start relaxed. The list leaves out further states, from −2.2 up."]}}